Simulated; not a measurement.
{"formula": "MoF3", "space_group": "R-3c", "property": "surface energy and band edges", "of": {"face": "(0 1 -1 2)", "termination": "half a plane of F, with F at 1.37 Å and Mo at 1.91 Å beneath it as cut"}, "method": {"name": "r²SCAN+U (U = 2.7 eV on Mo) on a slab, with HSE06 for the band edges that are marked so", "program": "dft", "known_error": "Magnets with a gap are untested, and on ten faces of other crystals ionisation energies were on average 0.8 eV too low in r²SCAN and 0.4 eV off in HSE06, and up to 1.7 and 1.1 too low. No slab in those tests had a U."}, "notes": ["The slab was started in the crystal's magnetic order, and no other was tried at the face.", "The band edges are the crystal's own, and leave out the face's states in the gap.", "The moments are sizes, for each element's outermost atoms, however deep those lie. Each is within a sphere whose radius is about 0.4 of its atom's shortest bond, so a change in that bond at the face changes the value by that alone.", "The cut leaves half of one plane on each side, and a face that ends in a whole plane can have very different values.", "The cut breaks 6.7 Mo–F (2.06 Å) bonds per nm², for the two new faces together.", "With a U, the d or f electrons at a face may have several states, and no other was sought.", "The slab is bare and stoichiometric. A learned potential (PET-OMat) chose its cut and starting positions, from which r²SCAN+U relaxed it, with its middle held. A reconstruction may have been missed.", "The remaining notes are on the crystal's structure and ground state.", "The gap in r²SCAN+U may be too narrow, but a U on Mo or W can also open a gap in a crystal that is really a metal.", "r²SCAN+U can choose the wrong magnetic order, or give one to a crystal that really has none."], "caution": "Some of these results are doubtful; see the notes after them.", "structure": {"cell": {"a": 5.187, "c": 14.612}, "sites": [["Mo", "6b", 0, 0, 0], ["F", "18e", 0.3591, 0, 0.25]], "relaxed_in": "r²SCAN+U (U = 2.7 eV on Mo)", "starting_structure": "a measured one from the Crystallography Open Database", "slab": {"atoms": 80, "thickness_A": 19.1, "surface_cell": {"a": 5.72, "b": 10.37, "gamma": 90.0}}}, "values": {"surface_energy_J_per_m2": 0.79, "ionisation_energy_eV": 7.18, "electron_affinity_eV": 2.85, "ionisation_energy_hse06_eV": 6.97, "electron_affinity_hse06_eV": 2.94, "gap_at_face_eV": 4.06, "empty_surface_states_below_conduction_bottom_eV": 0.28, "tensile_surface_stress_averaged_over_directions_N_per_m": 1.4, "outer_atoms_move_out_from_slab_middle_A": {"F": -0.65}, "moment_within_spheres_of_topmost_atoms_μB": {"Mo": 1.71}, "their_moment_within_spheres_in_the_crystal_μB": {"Mo": 1.75}}, "ground_state": {"method": "r²SCAN+U", "program": "dft", "energy_above_hull_meV_per_atom": 0, "magnetic_order": "antiferromagnetic"}, "notes_on_the_results": {"notes": ["Relaxing forms new Mo–F bonds of 2.17 Å in place of severed ones.", "It moves F atoms by up to 1.4 Å, so the values are of a face that has rearranged, and may no longer end as it was cut."]}, "run_times": {"this_property": ["The learned potential PET-OMat, first guess at the structure, which DFT may not use (8 atoms): 9 s on 4 vCPUs (AMD EPYC).", "The learned potential PET-OMat, screening and relaxations of candidate slabs, 3 runs (at most 96 atoms): from 51 s (1 face) to 6.5 min (13 faces) on 16 vCPUs (Intel Xeon), summing to 8.9 min.", "r²SCAN+U relaxation in a fixed cell, 8 runs (spin-polarised, cell with vacuum): from 30 s (32 atoms, 12 k-points, 6 steps) to 2.6 min (48 atoms, 8 k-points, 10 steps) on 16 vCPUs (AMD EPYC), summing to 12 min.", "r²SCAN+U single point, 14 runs (spin-polarised): from 8 s (16 atoms, 56 k-points) to 2.1 min (80 atoms, 12 k-points, cell with vacuum) on 16 vCPUs (AMD EPYC), summing to 9.6 min.", "r²SCAN+U single point (8 atoms, 108 k-points, spin-polarised): 14 s on 4 vCPUs (AMD EPYC).", "r²SCAN+U single point with band energies, 4 runs (spin-polarised, cell with vacuum): from 75 s (48 atoms, 12 k-points, bands at 29 k-points) to 6.1 min (80 atoms, 12 k-points, bands at 29 k-points) on 16 vCPUs (AMD EPYC), summing to 13 min.", "r²SCAN+U single point with band energies (8 atoms, 4×4×4 k-mesh, bands at 1 k-point, spin-polarised): 6 s on 4 vCPUs (AMD EPYC).", "HSE06 single point with band energies (8 atoms, 4×4×4 k-mesh, bands at 1 k-point, spin-polarised): 17 s on 16 vCPUs (AMD EPYC).", "PBEsol+U single point (8 atoms, 25 k-points, spin-polarised): 6 s on 4 vCPUs (AMD EPYC).", "HSE06 single point, 5 runs (spin-polarised): from 23 s (8 atoms, 4×4×4 k-mesh) to 33 min (48 atoms, 6 k-points, cell with vacuum) on 16 vCPUs (AMD EPYC), summing to 1.8 h.", "Together these used 40 vCPU-hours.", "These runs were for 4 cuts of its faces together."]}}